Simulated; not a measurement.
{"formula": "Ag2NpBr6", "space_group": "P-31m", "property": "orbital make-up of the electronic states", "method": {"name": "r²SCAN+rVV10, with Löwdin's projections of the states", "program": "our DFT code", "known_error": "In our tests on 61 crystals, our DFT code and VASP agreed within 0.05 eV on a centre and 1 point on a share nine times in ten, but another choice of orbitals often changes a share by 10 to 60% of itself, and typically moves a centre by 0.1 eV, or by 0.3 for an early metal's d and 0.7 for a metal's p."}, "notes": ["Our DFT code projects the states on free atoms' orbitals, made orthogonal by Löwdin's method, and our own script averages over energy, so counts and shares are approximate.", "A shell's centre is the mean energy of the middle 80% of its filled states, over all its element's atoms, and its marks are the means around their 10% and 90% points. Its count includes its share of the bonds, so a formally empty shell has one too.", "Energies are from the valence-band top, and states are counted down to −12 eV, or −17 for Np 6d and Br 4p. A shell may have gaps between its marks, so its centre is a mean and needn't be a level. Weight in a distant band can pull a mark far out, and the centre too.", "In reality the 5f states of Np are much changed by spin–orbit coupling and by correlation, which are left out, so their figures are only a rough guide.", "The shares of the highest filled and the lowest empty state are means over any states that are degenerate with them. Those within 0.3 eV can differ, since a flatter band nearby can outweigh that state.", "The rest of the states lies in shells that aren't named, such as most elements' outer s, or in no orbital, as between the atoms. Most metals' empty p shells aren't projected on, so their neighbours' counts and shares take in part of that weight.", "The d shell of Np is wide enough to take in part of the neighbours' states, so its weight in the filled states can be too high.", "These states are calculated without spin–orbit coupling, which would split Br 4p.", "The remaining notes are on the crystal's structure and ground state.", "A partly filled 5f shell has several states in r²SCAN, and a calculation can end in one that is up to 0.1 eV per atom above the lowest, with another gap and another ranking of the magnetic orders.", "The ground state's moments on neptunium are the spins alone, without the orbital moments that spin–orbit coupling brings. The real moments on neptunium, and their order, may be quite different, or they may vanish.", "r²SCAN puts the filled 5f levels of neptunium too high and the empty ones too low, so the real gap may be much wider than r²SCAN's, as it was by 1.5 to 2 eV in our tests of three dioxides.", "r²SCAN+rVV10 can choose the wrong magnetic order, or give one to a crystal that really has none."], "structure": {"cell": {"a": 6.881, "c": 6.446}, "sites": [["Ag", "2c", "1/3", "2/3", 0], ["Np", "1a", 0, 0, 0], ["Br", "6k", 0.3243, 0, 0.2578]], "relaxed_in": "r²SCAN+rVV10", "starting_structure": "a calculated one, made by putting other elements into a structure from the Materials Project or the Crystallography Open Database and relaxing it with the learned potential PET-OMat"}, "values": {"filled_shells": {"Ag 4d": {"electrons_per_atom": 9.9, "centre_eV": -2.24, "lower_mark_eV": -3.4, "upper_mark_eV": -0.6}, "Np 6d": {"electrons_per_atom": 2.2, "centre_eV": null, "lower_mark_eV": null, "upper_mark_eV": -2.0}, "Np 5f": {"electrons_per_atom": 3.9, "centre_eV": -1.08, "lower_mark_eV": -2.2, "upper_mark_eV": -0.4}, "Br 4p": {"electrons_per_atom": 5.3, "centre_eV": -2.43, "lower_mark_eV": -3.8, "upper_mark_eV": -0.5}}, "shares_within_0.3_eV_of_the_valence_band_top_percent": {"Br 4p": 58, "Ag 4d": 32, "Np 5f": 8, "Np 6d": 1, "the rest": 1}, "shares_within_0.3_eV_of_the_conduction_band_bottom_percent": {"Np 5f": 86, "Br 4p": 12, "Ag 4d": 1, "the rest": 1}, "shares_of_the_highest_filled_state_percent": {"Br 4p": 54, "Ag 4d": 28, "Np 5f": 17, "the rest": 1}, "shares_of_the_lowest_empty_state_percent": {"Np 5f": 85, "Br 4p": 13, "the rest": 2}}, "ground_state": {"method": "r²SCAN+rVV10", "program": "our DFT code", "energy_above_hull_meV_per_atom": null, "magnetic_order": "antiferromagnetic"}, "notes_on_the_results": {"notes": ["Part of Np 6d lies far down, among the s bands, which pull its lower mark down to −14.6 eV, and can pull its centre too, which comes out at −4.76 eV, so neither is given as a value.", "The remaining notes are on the crystal's structure and ground state.", "The f electrons can settle in several states here, and a plain start needn't reach the lowest. So after a first relaxation and search of the magnetic orders, our DFT code searched for it, on coarse settings and with no symmetry imposed. The r²SCAN+rVV10 structure and order were then found again, starting from that search's orbitals. A lower state may still exist, as in a larger cell. The crystal isn't compared with competing phases, since their orbitals weren't searched in that way. The ground state wasn't run with spin–orbit coupling, since such a run can't be started from chosen orbitals here."]}, "run_times": {"this_property": ["Our DFT code, r²SCAN+rVV10 single point with density of states (18 atoms, 75 k-points, 500-point k-mesh for the density of states, spin-polarised): 2.1 min on 16 vCPUs (Intel Xeon)."]}}